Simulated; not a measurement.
{"formula": "CeRu4P12", "space_group": "Im-3", "property": "relaxed structure and ground state", "method": {"name": "AM05", "program": "VASP 6.6.1", "in_general": "The crystal is relaxed with density functional theory in VASP, a plane-wave PAW code, using AM05, a GGA functional, with spin. DFT starts from a learned potential's guess (PET-MAD or PET-OMat) where that lies near the starting structure, and from the starting structure too where the guess goes far. A few collinear magnetic orders are tried wherever a moment survives, and the relaxation keeps the starting symmetry unless such an order lowers it. All this is at 0 K, for perfectly ordered crystals, without zero-point energy, spin–orbit coupling, a Hubbard U or long-range dispersion forces. VASP gives the energies, forces and stresses, and our own optimiser moves the atoms and the cell, with the stress corrected for the finite cutoff."}, "notes": ["Ce's 4f electrons are in the valence. Functionals often place such levels poorly, and we haven't tested AM05 on them."], "structure": {"cell": {"a": 7.99}, "sites": [["Ce", "2a", 0, 0, 0], ["Ru", "8c", 0.25, 0.25, 0.25], ["P", "24g", 0, 0.1447, 0.3556]], "relaxed_in": "AM05", "starting_structure": "a calculated one from the Materials Project", "before_relaxation": {"space_group": "Im-3", "cell": {"a": 8.055}, "sites": [["Ce", "2a", 0, 0, 0], ["Ru", "8c", 0.25, 0.25, 0.25], ["P", "24g", 0, 0.1433, 0.3565]]}}, "values": {"volume_Å3_per_atom": 15.0, "density_g_per_cm3": 5.96, "formation_energy_eV_per_atom": -0.772, "band_gap_eV": 0.14, "least_direct_gap_eV": 0.16, "magnetic_order": "none"}, "notes_on_the_results": {"notes": ["Relaxed CeRu₄P₁₂: space group Im-3, 17 atoms in the primitive cell, 15.00 Å³ per atom, 5.96 g/cm³", "Neighbours: Ce has 12 P at 3.07 Å and 8 Ru at 3.46 Å [distorted CeP₁₂ icosahedron]. Ru has 6 P at 2.33 Å and 2 Ce at 3.46 Å [RuP₆ octahedron, angles 82 to 98°]. P has 2 P at 2.31 Å, 2 Ru at 2.33 Å and 1 Ce at 3.07 Å. The shortest Ru–Ru distance is 4.00 Å.", "Formation energy: −0.772 eV per atom, from fcc Ce (space group Fm-3m), hcp Ru (space group P6_3/mmc) and black P (space group Cmce; measured enthalpies usually start from red P or else from white P, which lies higher).", "Magnetism: no moments survive from a start with parallel spins.", "Band gap (AM05): 0.14 eV, indirect, from Γ to a point near k = (0.4, 0, 0.27). The least direct gap is 0.16 eV, at Γ. Here k is in the reciprocal axes of the conventional cell."]}, "run_times": {"this_calculation": ["VASP, AM05 single point, 3 runs (17 atoms): from 62 s (5×5×5 k-mesh) to 5.4 min (3×3×3 k-mesh, spin-polarised, light settings) on 32 vCPUs (Intel Xeon), summing to 8.9 min.", "The learned potential PET-OMat, finite-difference Hessian to precondition DFT's relaxation (17 atoms): 10 s on 4 vCPUs (AMD EPYC).", "VASP, AM05 relaxation (17 atoms, 32 k-points, 4 steps): 4.1 min on 32 vCPUs (Intel Xeon).", "VASP, AM05 single point with band energies (17 atoms, 5×5×5 k-mesh, bands at 46 k-points): 1.7 min on 32 vCPUs (Intel Xeon).", "Together these used 7.9 vCPU-hours."]}}